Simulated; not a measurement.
{"formula": "CaPd2Ga2", "space_group": "P4/nmm", "property": "orbital make-up of the electronic states", "method": {"name": "r²SCAN, with Löwdin's projections of the states", "program": "our DFT code", "known_error": "In our tests on 61 crystals, our DFT code and VASP agreed within 0.05 eV on a centre and 1 point on a share nine times in ten, but another choice of orbitals often changes a share by 10 to 60% of itself, and typically moves a centre by 0.1 eV, or by 0.3 for an early metal's d and 0.7 for a metal's p."}, "notes": ["Our DFT code projects the states on free atoms' orbitals, made orthogonal by Löwdin's method, and our own script averages over energy, so counts and shares are approximate.", "A shell's centre is the mean energy of the middle 80% of its filled states, over all its element's atoms, and its marks are the means around their 10% and 90% points. Its count includes its share of the bonds, so a formally empty shell has one too.", "Energies are from the Fermi level, and states are counted down to −12 eV, or −17 for Ga 4s and Ga 4p. A shell may have gaps between its marks, so its centre is a mean and needn't be a level. Weight in a distant band can pull a mark far out, and the centre too.", "Densities of states are of both spins, and are converged to about 5%, except beside narrow peaks and in dips. Those at the Fermi level are averaged over about 0.1 eV, so beside a steep edge they take in its tail.", "The rest of the states lies in shells that aren't named, such as most elements' outer s, or in no orbital, as between the atoms. Most metals' empty p shells aren't projected on, so their neighbours' counts and shares take in part of that weight.", "The empty d shell of Ca is projected on for the shares, and not for the counts.", "The d shell of Ca is wide enough to take in part of the neighbours' states, so its weight at the Fermi level can be too high."], "structure": {"origin_choice": 2, "cell": {"a": 4.156, "c": 10.802}, "sites": [["Ca", "2c", 0.25, 0.25, 0.2533], ["Pd", "2a", 0.75, 0.25, 0], ["Pd", "2c", 0.25, 0.25, 0.6373], ["Ga", "2b", 0.75, 0.25, 0.5], ["Ga", "2c", 0.25, 0.25, 0.8688]], "relaxed_in": "r²SCAN", "starting_structure": "a calculated one from the Alexandria database"}, "values": {"filled_shells": {"Pd 4d": {"electrons_per_atom": 9.3, "centre_eV": -3.57, "lower_mark_eV": -5.0, "upper_mark_eV": -2.3}, "Ga 4s": {"electrons_per_atom": 1.3, "centre_eV": -6.55, "lower_mark_eV": -8.7, "upper_mark_eV": -1.5}, "Ga 4p": {"electrons_per_atom": 2.3, "centre_eV": -2.95, "lower_mark_eV": -6.2, "upper_mark_eV": -0.4}}, "states_at_the_fermi_level_per_eV_per_atom": 0.52, "mean_states_per_eV_per_atom_in_ranges_from_the_fermi_level": {"−1.5 to 0 eV": 0.36, "−0.3 to 0 eV": 0.44, "0 to 0.3 eV": 0.53, "0 to 1.5 eV": 0.45}, "shares_at_the_fermi_level_percent": {"Ga 4p": 49, "Pd 4d": 20, "Ca 3d": 17, "Ga 4s": 6, "the rest": 8}, "states_at_the_fermi_level_per_eV_per_atom_of_its_element": {"Ca 3d": 0.44, "Pd 4d": 0.26, "Ga 4s": 0.072, "Ga 4p": 0.63}}, "ground_state": {"method": "r²SCAN", "program": "our DFT code", "energy_above_hull_meV_per_atom": 12, "magnetic_order": "none"}, "notes_on_the_results": {"notes": ["Within 1.5 eV of the Fermi level the density of states, per eV and atom and averaged over about 0.1 eV, is highest (0.55) at +0.20 eV. Within 1.5 eV of the Fermi level it is lowest (0.31) at −0.90 eV."]}, "run_times": {"this_property": ["Our DFT code, r²SCAN single point with density of states, 2 runs (10 atoms, 324 k-points, 1,536-point k-mesh for the density of states): 16 to 18 s each on 16 vCPUs (AMD EPYC).", "Of these, the runs added for the analysis of the shells (methods run: r²SCAN) used 4.3 vCPU-minutes.", "Of these, the runs added for the analysis of the Fermi level (methods run: r²SCAN) used 4.8 vCPU-minutes.", "A calculation may also rest on runs that weren't added for it."]}}